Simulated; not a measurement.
{"series": "Guests put into the same voids of amorphous Hf₄₁Si₁₁N₄₈, in which only the guest changes", "guest": "K", "host": "amorphous Hf₄₁Si₁₁N₄₈", "what": "One extra K atom, put in turn into each cell's roomiest void and the roomiest that lies 4.5 Å or more from that, and the lowest way that was found out of the place in which it comes to rest. That can be the site of a host atom, which it has pushed away. These are single hops, often uphill or with neighbours moving too, and not a path across the film.", "method": "Plane-wave PAW DFT in our DFT code, in neutral cells at the host's own lattice, with a Gaussian smearing of 0.1 eV and no vibrational terms. r²SCAN relaxed the atoms to about 0.025 eV/Å, and ran climbing-image elastic bands to 0.06, at the one k-point (¼, ¼, ¼) and without the program's default test that a top has only one unstable direction. Its energies are single points with a search for lower electronic states, on a shifted 2×2×2 mesh, with a smooth cutoff centred on 510 eV, and are extrapolated to no smearing. PBEsol and RPBE have the same structures, scaled to the host's volume in that functional, with no relaxation or search of their own, so a very low barrier can come out negative. They start from r²SCAN's state, or for a foreign guest from V to Ni afresh, with a moment on it.", "search": "The learned potential PET-MAD-S 1.6 let the guest fall, up to six times, to any lower state that it found within 2 Å or behind a barrier under 0.3 eV. It then pulled it in up to 16 directions until it rested in a well 2 Å or more away, and relaxed up to six of those paths. r²SCAN ran up to four of the lowest. From r²SCAN's start, another learned potential then made bands to up to 32 points around the guest, and r²SCAN ran up to three of the lowest. Where r²SCAN met a lower start, both searches proposed again from there, for up to six rounds in all. r²SCAN's lowest band from the last start that moves the guest 1.8 Å or more is given, with any that ends in a well preferred.", "definitions": "The solution energy is the cell's with the guest, less the host's and that of an atom of the guest's element. Where the host relaxed to a lower state once the guest was taken out, that state is the reference (host_settled_by_eV). The barrier is the path's top over its start, and the top over the element is the sum of those two. Any settling of the glass along the path counts in its top and end. An element's reference is its crystal, relaxed in each functional: body-centred cubic K. A rate is (kT/h) exp(−barrier/kT), with that prefactor assumed, for a guest that is already at the start. It ignores the hop back, and so is no rate of diffusion. Neighbours lie within 0.45 Å of the sum of the two covalent radii. Charges and volumes are Bader's, and are null where the program warned of unstable basins at or beside the guest, and for Be, whose charges proved erratic. Moments are Hirshfeld's, and in a host that is otherwise no magnet a small one on the cell alone may be an artefact. atoms_near lists those within 3.6 Å of the guest, by their x, y and z from it in Å. band is at the one k-point, and gives each image's distance of the guest from its start in Å, and its energy in eV. Of the other bands, an unfinished one was usually stopped as too high, so its top is no saddle, and one to no well ends under 0.05 eV below its top. band's_warnings are the program's own codes. estimated_change_at_a_relaxed_volume_eV comes from the pressures and the bulk modulus, and isn't included in any value.", "lab_check": "This missed its check. It rests on three loose measurements of Cu's activation energy, with a mark of 25% on average. The last probably includes the energy of solution, and our mean top over the element is 58% under it. We found no value that we could use for amorphous Ta–N, Ta–Si–N, Ti–Si–N, W–N or a carbide. In 32 scored cases in metallic glasses the same barrier was on average 53% off, and too low in all. So these single hops' barriers and rates shouldn't be taken for those of long-range diffusion. No solution energy was checked.", "known_errors": "Sites differ, so in nitrides and carbides a case's mean solution energy has a standard error of about 0.24 eV (34% of its typical size), and its mean barrier one of 0.23 eV (18%). In other hosts those are 0.16 eV (26%) and 0.18 eV (16%). A missed path leaves a barrier too high, and a missed site leaves a solution energy too high and usually its barrier too low. A settling of the glass that no run exposed counts as binding, and leaves a solution energy too low. The later rounds of the search lowered the first round's top by over 0.1 eV in 161 of 791 voids. In 5% of hops the motion across the top is chiefly the host's, so the barrier of the guest's own step may differ. In 15 cases, a search twice as hard from another seed moved 90 solution energies by a mean of 0.24 eV (31% of their mean size): 22 down and 14 up by over 0.1 eV, and at worst by 2.0. It moved 88 barriers by a mean of 0.29 eV (22% of their mean size): 22 down and 24 up by over 0.1 eV, and at worst by 2.5. It moved those 15 cases' mean barriers by a mean of 0.16 eV (12% of their mean size). Going from the one k-point to the mesh moved 1309 barriers of voids and vacancies by a mean of 0.05 eV (5% of their mean size), and a 3×3×3 mesh then moved 16 voids' barriers by a mean of 0.02 eV (1% of their mean size). VASP's r²SCAN, on the same structures, differed from 23 barriers by a mean of 0.005 eV (0.5% of their mean size). The test of a top's order left 13 voids' barriers unchanged, 12 of them in metallic glasses. Three more, in trial cells of nitrides, gave no comparison, as the repeat found a lower start. No larger cell was tried.", "the_host": {"cells": "3 periodic cells with no surface, chosen from four or five for a low energy and no strong Bragg peak, though so small a cell can be partly ordered or demixed. Learned potentials quenched them from the melt (NEP89, under 1 GPa, at about 600 K/ps; PET-MAD-S 1.6 at about 300 K/ps), with springs to keep hot anions from pairing. The learned PET-MAD-S 1.6 annealed each briefly and kept whichever of 430 or more local disturbances, swaps of unlike atoms among them, lowered it, and r²SCAN relaxed it to about zero stress. Such a glass can still settle further, and a deposited film can be more porous, less pure or crystalline.", "atoms_in_a_cell": {"Hf": 46, "N": 54, "Si": 12}, "in_r²SCAN_without_spin": {"density_g_cm3": 9.89, "one_cell's_rough_bulk_modulus_GPa": 170, "states_at_the_Fermi_level_per_eV_and_atom": 0.15, "mean_Bader_charges_e": {"Hf": 2.19, "N": -1.85, "Si": -0.09}}}, "over_the_voids": {"solution_energy_eV": {"count": 6, "mean": {"r²SCAN": 1.58, "PBEsol": 1.36, "RPBE": 2.02}, "r²SCAN's_range": [1.26, 1.95], "r²SCAN's_standard_error": 0.11, "methods'_agreement_beyond_0.05_eV": {"on_each_member's_sign": {"agree": 6, "disagree": 0}, "on_each_pair's_order": {"agree": 12, "disagree": 1, "too_close_to_tell": 2}}}, "barrier_eV": {"count": 6, "mean": {"r²SCAN": 1.07, "PBEsol": 0.94, "RPBE": 0.93}, "r²SCAN's_range": [0.38, 1.73], "r²SCAN's_standard_error": 0.23, "methods'_agreement_beyond_0.05_eV": {"on_each_member's_sign": {"agree": 6, "disagree": 0}, "on_each_pair's_order": {"agree": 12, "disagree": 2, "too_close_to_tell": 1}}}, "top_over_the_element_eV": {"count": 6, "mean": {"r²SCAN": 2.65, "PBEsol": 2.3, "RPBE": 2.95}, "r²SCAN's_range": [1.92, 3.55], "r²SCAN's_standard_error": 0.26, "methods'_agreement_beyond_0.05_eV": {"on_each_member's_sign": {"agree": 6, "disagree": 0}, "on_each_pair's_order": {"agree": 12, "disagree": 1, "too_close_to_tell": 2}}}}, "voids": [{"cell": 1, "solution_energy_eV": {"r²SCAN": 1.32, "PBEsol": 1.35, "RPBE": 1.78}, "barrier_eV": {"r²SCAN": 1.37, "PBEsol": 1.46, "RPBE": 1.16}, "top_over_the_element_eV": {"r²SCAN": 2.69, "PBEsol": 2.81, "RPBE": 2.94}, "end_over_start_eV": {"r²SCAN": 1.25, "PBEsol": 1.33, "RPBE": 1.12}, "log10_of_the_hop's_rate_per_s": {"100 °C": {"r²SCAN": -5.7, "PBEsol": -6.9, "RPBE": -2.8, "spread": 4.1}, "400 °C": {"r²SCAN": 2.9, "PBEsol": 2.2, "RPBE": 4.5, "spread": 2.3}}, "in_r²SCAN": {"start's_distance_from_the_void_Å": 0.4, "at_the_start": {"neighbours": {"Hf": {"count": 9, "shortest_Å": 3.0, "mean_Å": 3.41}, "N": {"count": 7, "shortest_Å": 2.46, "mean_Å": 2.85}, "Si": {"count": 2, "shortest_Å": 3.1, "mean_Å": 3.17}}, "charge_e": 0.7, "volume_Å³": 15.1, "moment_μB": 0.0, "atoms_near": "N 2.24 0.69 0.72; N -1.79 -0.41 -1.97; N -2.27 -1.75 0.42; N -0.20 -0.74 2.81; N -2.27 1.43 1.28; N -0.99 2.33 -1.59; Hf 1.39 0.65 2.58; Hf -1.19 -2.44 -1.30; N 0.24 2.26 2.02; Si 1.13 -2.86 0.38; Hf -1.06 3.00 0.35; Si 0.92 -1.39 -2.78; Hf -0.53 0.83 -3.11; Hf -3.21 0.30 -0.57; Hf -2.31 -0.70 2.22; Hf 2.64 1.88 -0.88; N 1.48 1.65 -2.57"}, "host_atoms_displaced_over_1_Å_at_the_start": {"Hf": 2, "Si": 3}, "rise_in_the_cell's_pressure_on_insertion_GPa": 1.42, "estimated_change_at_a_relaxed_volume_eV": {"solution_energy": -0.06, "barrier": -0.11}, "at_the_top": {"neighbours": {"Hf": {"count": 7, "shortest_Å": 2.87, "mean_Å": 3.42}, "N": {"count": 3, "shortest_Å": 2.39, "mean_Å": 2.68}, "Si": {"count": 3, "shortest_Å": 2.83, "mean_Å": 3.04}}, "charge_e": 0.67, "volume_Å³": 16.3, "moment_μB": 0.0, "atoms_near": "N 0.89 1.44 1.69; N 0.08 2.17 -1.63; Si -0.33 -2.51 1.26; Si -0.82 -0.97 -2.54; Hf 1.31 2.55 0.05; N 0.95 -1.32 -2.44; Hf -1.98 1.40 -2.11; Hf -2.63 -1.88 -0.33; N -3.15 0.12 -0.96; Hf 0.83 -3.03 -1.02; Si 2.91 -1.73 0.68; N 3.14 1.45 0.06; Hf 2.77 0.68 2.05"}, "moving_most_across_the_top": "the guest", "at_the_end": {"neighbours": {"Hf": {"count": 8, "shortest_Å": 2.74, "mean_Å": 3.47}, "N": {"count": 4, "shortest_Å": 2.44, "mean_Å": 2.62}, "Si": {"count": 4, "shortest_Å": 2.8, "mean_Å": 3.07}}, "charge_e": 0.66, "volume_Å³": 14.8, "moment_μB": 0.0}, "jump_Å": 2.59, "neighbours_left_behind": 11, "other_atoms_that_moved_over_1_Å": [], "band": [[0.0, 0.0], [0.2, 0.16], [0.6, 0.63], [1.2, 1.23], [1.8, 1.42], [2.2, 1.34], [2.6, 1.3]], "other_bands'_tops_eV": ["2.79"], "moved_with_spin": false, "rise_in_the_cell's_pressure_from_start_to_top_GPa": 0.97}}, {"cell": 1, "solution_energy_eV": {"r²SCAN": 1.82, "PBEsol": 1.52, "RPBE": 2.27}, "barrier_eV": {"r²SCAN": 1.73, "PBEsol": 1.61, "RPBE": 1.58}, "top_over_the_element_eV": {"r²SCAN": 3.55, "PBEsol": 3.13, "RPBE": 3.85}, "end_over_start_eV": {"r²SCAN": 1.47, "PBEsol": 1.52, "RPBE": 1.25}, "log10_of_the_hop's_rate_per_s": {"100 °C": {"r²SCAN": -10.4, "PBEsol": -8.9, "RPBE": -8.4, "spread": 2.0}, "400 °C": {"r²SCAN": 0.2, "PBEsol": 1.1, "RPBE": 1.3, "spread": 1.1}}, "in_r²SCAN": {"start's_distance_from_the_void_Å": 0.6, "at_the_start": {"neighbours": {"Hf": {"count": 11, "shortest_Å": 2.87, "mean_Å": 3.48}, "N": {"count": 5, "shortest_Å": 2.52, "mean_Å": 2.73}, "Si": {"count": 2, "shortest_Å": 3.22, "mean_Å": 3.29}}, "charge_e": 0.65, "volume_Å³": 14.8, "moment_μB": 0.0, "atoms_near": "N -0.68 -2.38 -0.49; N 0.94 0.58 2.42; N -2.37 0.46 -1.25; N -1.48 2.23 0.63; Hf 1.48 -2.45 0.25; Hf -1.21 2.15 -1.56; N -2.33 -0.74 1.75; Hf 0.30 2.48 1.67; Si 3.09 -0.50 -0.76; Hf -2.49 -1.59 -1.33; Si 1.05 -0.45 -3.15; Hf 2.94 0.90 1.56; Hf -3.27 0.95 0.71; Hf -0.86 -0.10 3.46; N 0.37 -2.54 2.49; Si 1.63 1.72 -2.70"}, "host_atoms_displaced_over_1_Å_at_the_start": {"Si": 2}, "rise_in_the_cell's_pressure_on_insertion_GPa": 1.01, "estimated_change_at_a_relaxed_volume_eV": {"solution_energy": -0.03, "barrier": -0.05}, "at_the_top": {"neighbours": {"Hf": {"count": 6, "shortest_Å": 2.77, "mean_Å": 3.28}, "N": {"count": 3, "shortest_Å": 2.8, "mean_Å": 2.92}, "Si": {"count": 3, "shortest_Å": 2.98, "mean_Å": 2.99}}, "charge_e": 0.62, "volume_Å³": 16.6, "moment_μB": 0.0, "atoms_near": "Hf -2.42 0.80 -1.10; N 1.09 1.63 1.99; N -2.33 0.87 1.29; Si -0.50 -0.45 -2.90; Si 0.60 -2.20 -1.92; Hf -0.80 1.01 2.70; Hf 2.04 -0.45 2.15; Si 2.30 -1.93 -0.20; N 0.03 -0.87 3.04; Hf 2.41 2.09 0.35; N 0.87 3.10 -0.76"}, "moving_most_across_the_top": "the guest", "at_the_end": {"neighbours": {"Hf": {"count": 8, "shortest_Å": 2.78, "mean_Å": 3.46}, "N": {"count": 1, "shortest_Å": 2.64, "mean_Å": 2.64}, "Si": {"count": 6, "shortest_Å": 2.81, "mean_Å": 3.07}}, "charge_e": 0.59, "volume_Å³": 15.3, "moment_μB": 0.0, "cell's_moment_μB": 0.0}, "jump_Å": 3.21, "neighbours_left_behind": 12, "other_atoms_that_moved_over_1_Å": ["Si 2.1", "Hf 1.0"], "band": [[0.0, 0.0], [0.0, 0.31], [0.1, 0.83], [0.1, 0.64], [0.2, 0.71], [0.9, 1.2], [1.8, 1.58], [2.5, 1.49], [2.8, 1.38], [3.2, 1.32], [3.2, 1.32]], "other_bands'_tops_eV": ["1.58", "2.06", "3.17 (unfinished)"], "proposed_paths_that_gave_no_band": 1, "moved_with_spin": false, "rise_in_the_cell's_pressure_from_start_to_top_GPa": 0.64}}, {"cell": 2, "solution_energy_eV": {"r²SCAN": 1.26, "PBEsol": 0.99, "RPBE": 1.73}, "barrier_eV": {"r²SCAN": 0.7, "PBEsol": 0.65, "RPBE": 0.55}, "top_over_the_element_eV": {"r²SCAN": 1.95, "PBEsol": 1.64, "RPBE": 2.27}, "end_over_start_eV": {"r²SCAN": 0.28, "PBEsol": 0.29, "RPBE": 0.22}, "log10_of_the_hop's_rate_per_s": {"100 °C": {"r²SCAN": 3.5, "PBEsol": 4.1, "RPBE": 5.5, "spread": 2.0}, "400 °C": {"r²SCAN": 7.9, "PBEsol": 8.3, "RPBE": 9.0, "spread": 1.1}}, "in_r²SCAN": {"start's_distance_from_the_void_Å": 0.5, "at_the_start": {"neighbours": {"Hf": {"count": 9, "shortest_Å": 2.94, "mean_Å": 3.27}, "N": {"count": 7, "shortest_Å": 2.59, "mean_Å": 2.78}}, "charge_e": 0.7, "volume_Å³": 15.5, "moment_μB": 0.0, "cell's_moment_μB": 0.5, "atoms_near": "N -1.33 1.55 -1.58; N 1.90 1.52 -0.90; N -2.30 -1.17 -0.66; N 1.78 -0.70 1.86; N -0.09 -2.53 1.19; Hf -2.88 0.46 0.37; N -1.99 0.27 2.17; Hf -0.12 -1.03 2.90; Hf 3.01 0.48 0.59; N 1.28 -2.65 -1.19; Hf -0.81 -2.96 -0.84; Hf 1.98 -2.58 0.75; Hf 1.17 3.17 0.38; Hf -1.86 -0.08 -2.86; Hf 1.12 -1.38 -2.97; N -0.87 -1.99 -2.72; Hf 0.53 2.12 -2.71"}, "host_atoms_displaced_over_1_Å_at_the_start": {}, "rise_in_the_cell's_pressure_on_insertion_GPa": 0.97, "estimated_change_at_a_relaxed_volume_eV": {"solution_energy": -0.03, "barrier": -0.03}, "at_the_top": {"neighbours": {"Hf": {"count": 10, "shortest_Å": 2.73, "mean_Å": 3.51}, "N": {"count": 3, "shortest_Å": 2.62, "mean_Å": 2.66}}, "charge_e": 0.73, "volume_Å³": 17.1, "moment_μB": 0.0, "cell's_moment_μB": 0.1, "atoms_near": "N -0.57 -0.45 -2.52; N -1.33 -1.87 1.32; N 1.04 2.28 1.04; Hf 2.27 1.41 -0.54; Hf -2.23 -1.74 -0.48; Hf 1.24 0.79 2.75; N 3.00 0.20 1.11; N 2.64 -0.34 -1.78; N -0.96 1.19 2.84; N -3.17 0.10 -1.04; N 1.31 2.05 -2.35; N 1.32 -1.28 2.99"}, "moving_most_across_the_top": "the guest", "at_the_end": {"neighbours": {"Hf": {"count": 9, "shortest_Å": 2.89, "mean_Å": 3.33}, "N": {"count": 8, "shortest_Å": 2.52, "mean_Å": 2.86}, "Si": {"count": 1, "shortest_Å": 3.42, "mean_Å": 3.42}}, "charge_e": 0.7, "volume_Å³": 15.5, "moment_μB": 0.0, "cell's_moment_μB": 0.7}, "jump_Å": 3.51, "neighbours_left_behind": 11, "other_atoms_that_moved_over_1_Å": [], "band": [[0.0, 0.0], [0.5, 0.14], [1.1, 0.42], [1.7, 0.61], [2.3, 0.74], [2.9, 0.61], [3.3, 0.39], [3.5, 0.32]], "other_bands'_tops_eV": ["0.74"], "moved_with_spin": false, "rise_in_the_cell's_pressure_from_start_to_top_GPa": 0.4}}, {"cell": 2, "solution_energy_eV": {"r²SCAN": 1.54, "PBEsol": 1.28, "RPBE": 1.94}, "barrier_eV": {"r²SCAN": 0.38, "PBEsol": 0.34, "RPBE": 0.31}, "top_over_the_element_eV": {"r²SCAN": 1.92, "PBEsol": 1.62, "RPBE": 2.25}, "end_over_start_eV": {"r²SCAN": -0.12, "PBEsol": -0.07, "RPBE": -0.1}, "log10_of_the_hop's_rate_per_s": {"100 °C": {"r²SCAN": 7.7, "PBEsol": 8.3, "RPBE": 8.7, "spread": 1.0}, "400 °C": {"r²SCAN": 10.3, "PBEsol": 10.6, "RPBE": 10.8, "spread": 0.5}}, "in_r²SCAN": {"start's_distance_from_the_void_Å": 0.8, "at_the_start": {"neighbours": {"Hf": {"count": 9, "shortest_Å": 2.89, "mean_Å": 3.33}, "N": {"count": 8, "shortest_Å": 2.52, "mean_Å": 2.85}, "Si": {"count": 1, "shortest_Å": 3.42, "mean_Å": 3.42}}, "charge_e": 0.7, "volume_Å³": 15.5, "moment_μB": 0.0, "cell's_moment_μB": 0.5, "atoms_near": "N 1.81 1.14 1.33; N 0.06 -1.67 -2.13; N -0.89 1.60 -2.06; N -2.46 -0.95 -0.89; N -1.77 2.12 0.84; Hf 2.88 0.11 -0.21; N 1.95 0.85 -2.07; Hf -1.21 -2.71 -0.40; Hf -1.56 -0.37 -2.65; N -0.42 -2.71 1.46; Hf -3.04 0.51 0.46; N -0.29 0.18 3.10; Hf -0.23 2.16 2.28; Si 0.75 2.05 -2.63; Hf 1.80 -0.34 3.03; Hf -0.97 3.36 -0.72"}, "host_atoms_displaced_over_1_Å_at_the_start": {}, "rise_in_the_cell's_pressure_on_insertion_GPa": 1.17, "estimated_change_at_a_relaxed_volume_eV": {"solution_energy": -0.04, "barrier": -0.02}, "at_the_top": {"neighbours": {"Hf": {"count": 10, "shortest_Å": 2.73, "mean_Å": 3.51}, "N": {"count": 3, "shortest_Å": 2.6, "mean_Å": 2.64}}, "charge_e": 0.73, "volume_Å³": 17.1, "moment_μB": 0.0, "cell's_moment_μB": 0.5, "atoms_near": "N -0.54 -0.51 -2.49; N 1.04 2.15 1.13; N -1.27 -1.91 1.37; Hf 2.31 1.38 -0.48; Hf -2.17 -1.81 -0.44; Hf 1.22 0.72 2.82; N 2.69 -0.41 -1.74; N -0.94 1.12 2.91; N -3.11 0.03 -0.99; N 3.07 0.14 1.16; N 1.34 1.97 -2.29; Hf -2.21 0.69 -2.70; N 1.39 -1.34 3.04"}, "moving_most_across_the_top": "the guest", "at_the_end": {"neighbours": {"Hf": {"count": 9, "shortest_Å": 2.91, "mean_Å": 3.29}, "N": {"count": 6, "shortest_Å": 2.59, "mean_Å": 2.72}}, "charge_e": 0.7, "volume_Å³": 15.7, "moment_μB": 0.0}, "jump_Å": 3.39, "neighbours_left_behind": 13, "other_atoms_that_moved_over_1_Å": [], "band": [[0.0, 0.0], [0.3, 0.13], [1.2, 0.42], [1.9, 0.26], [2.5, 0.07], [3.1, -0.1], [3.4, -0.12], [3.5, -0.29], [3.4, -0.14]], "band's_warnings": ["neb_end_point"], "other_bands'_tops_eV": ["0.43", "4.29 (unfinished)"], "moved_with_spin": false, "rise_in_the_cell's_pressure_from_start_to_top_GPa": 0.29}}, {"cell": 3, "solution_energy_eV": {"r²SCAN": 1.57, "PBEsol": 1.31, "RPBE": 2.05}, "barrier_eV": {"r²SCAN": 1.57, "PBEsol": 1.22, "RPBE": 1.35}, "top_over_the_element_eV": {"r²SCAN": 3.14, "PBEsol": 2.53, "RPBE": 3.39}, "end_over_start_eV": {"r²SCAN": 0.98, "PBEsol": 0.54, "RPBE": 0.64}, "log10_of_the_hop's_rate_per_s": {"100 °C": {"r²SCAN": -8.3, "PBEsol": -3.7, "RPBE": -5.3, "spread": 4.6}, "400 °C": {"r²SCAN": 1.4, "PBEsol": 4.0, "RPBE": 3.1, "spread": 2.6}}, "in_r²SCAN": {"start's_distance_from_the_void_Å": 0.5, "at_the_start": {"neighbours": {"Hf": {"count": 8, "shortest_Å": 2.83, "mean_Å": 3.27}, "N": {"count": 7, "shortest_Å": 2.52, "mean_Å": 2.78}, "Si": {"count": 2, "shortest_Å": 2.93, "mean_Å": 3.04}}, "charge_e": 0.65, "volume_Å³": 14.3, "moment_μB": 0.0, "atoms_near": "N -2.13 -0.55 1.23; N 1.79 -1.01 -1.48; N 1.53 -1.72 1.63; Hf 1.24 2.45 0.69; N 0.16 1.45 2.44; N -0.54 0.83 -2.71; Hf -0.44 -1.56 -2.42; N -0.10 -2.83 -0.75; Si 2.86 0.24 -0.62; N -2.32 -0.87 -1.61; Hf -1.99 -2.40 0.34; Si -0.02 2.40 -2.03; Hf -3.06 0.78 -0.20; Hf -1.19 -0.23 3.03; Hf 2.13 -2.54 -0.09; Hf 2.84 -0.10 2.18"}, "host_atoms_displaced_over_1_Å_at_the_start": {}, "rise_in_the_cell's_pressure_on_insertion_GPa": 0.71, "estimated_change_at_a_relaxed_volume_eV": {"solution_energy": -0.01, "barrier": -0.02}, "at_the_top": {"neighbours": {"Hf": {"count": 8, "shortest_Å": 3.03, "mean_Å": 3.4}, "N": {"count": 6, "shortest_Å": 2.47, "mean_Å": 2.83}, "Si": {"count": 2, "shortest_Å": 3.01, "mean_Å": 3.21}}, "charge_e": 0.7, "volume_Å³": 16.1, "moment_μB": 0.0, "cell's_moment_μB": 0.4, "atoms_near": "N 0.47 -2.42 -0.17; N 1.14 2.45 0.18; N -1.11 -1.07 2.26; N -1.64 1.86 1.36; Si 1.49 0.29 -2.60; Hf -2.73 0.04 1.32; N 1.34 0.72 2.65; Hf -0.35 2.73 -1.34; N -3.11 -0.16 -0.68; Hf 2.69 1.50 1.11; Hf -1.06 -2.93 1.17; N 0.13 -0.78 -3.24; Hf 0.09 2.54 2.21; Hf 0.69 -2.54 -2.16; Si 1.69 -2.74 1.13"}, "moving_most_across_the_top": "the guest", "at_the_end": {"neighbours": {"Hf": {"count": 9, "shortest_Å": 3.15, "mean_Å": 3.48}, "N": {"count": 6, "shortest_Å": 2.58, "mean_Å": 2.81}, "Si": {"count": 2, "shortest_Å": 2.98, "mean_Å": 2.99}}, "charge_e": null, "moment_μB": 0.0}, "jump_Å": 3.42, "neighbours_left_behind": 10, "other_atoms_that_moved_over_1_Å": ["Hf 3.1", "Hf 1.3", "N 1.1"], "band": [[0.0, 0.0], [0.1, 0.19], [0.6, 0.36], [1.0, 1.2], [1.4, 1.07], [1.7, 1.04], [2.0, 1.29], [2.3, 1.43], [2.9, 1.17], [3.2, 1.01], [3.4, 0.99]], "other_bands'_tops_eV": ["3.97 (unfinished)"], "moved_with_spin": false, "rise_in_the_cell's_pressure_from_start_to_top_GPa": 0.39}}, {"cell": 3, "doubts": ["Some of these results are doubtful; see the notes after them."], "solution_energy_eV": {"r²SCAN": 1.95, "PBEsol": 1.7, "RPBE": 2.33}, "barrier_eV": {"r²SCAN": 0.69, "PBEsol": 0.34, "RPBE": 0.66}, "top_over_the_element_eV": {"r²SCAN": 2.64, "PBEsol": 2.04, "RPBE": 2.99}, "end_over_start_eV": {"r²SCAN": 0.39, "PBEsol": -0.14, "RPBE": 0.37}, "log10_of_the_hop's_rate_per_s": {"100 °C": {"r²SCAN": 3.6, "PBEsol": 8.2, "RPBE": 4.0, "spread": 4.6}, "400 °C": {"r²SCAN": 8.0, "PBEsol": 10.6, "RPBE": 8.2, "spread": 2.6}}, "in_r²SCAN": {"start's_distance_from_the_void_Å": 0.7, "at_the_start": {"neighbours": {"Hf": {"count": 9, "shortest_Å": 2.91, "mean_Å": 3.32}, "N": {"count": 6, "shortest_Å": 2.48, "mean_Å": 2.71}, "Si": {"count": 2, "shortest_Å": 3.19, "mean_Å": 3.2}}, "charge_e": 0.67, "volume_Å³": 14.5, "moment_μB": 0.0, "atoms_near": "N 2.04 0.40 1.34; N -1.88 1.09 -1.22; N -1.03 -2.12 0.95; N 0.82 1.43 -2.22; N -1.38 -1.54 -1.96; Hf -0.32 2.72 -0.96; Hf 0.97 -2.45 1.54; Hf -2.96 -0.78 -0.33; Hf -0.18 -0.21 -3.09; N -2.69 0.32 1.56; Si -1.62 1.57 2.25; Si 2.13 2.22 0.94; Hf 2.79 0.78 -1.44; N -1.51 2.77 0.95; Hf -1.64 -1.16 2.71; Hf 0.94 0.79 3.26; Hf -1.00 -3.27 -0.87"}, "host_atoms_displaced_over_1_Å_at_the_start": {}, "rise_in_the_cell's_pressure_on_insertion_GPa": 1.54, "estimated_change_at_a_relaxed_volume_eV": {"solution_energy": -0.06, "barrier": 0.06}, "at_the_top": {"neighbours": {"Hf": {"count": 9, "shortest_Å": 2.85, "mean_Å": 3.48}, "N": {"count": 5, "shortest_Å": 2.46, "mean_Å": 2.73}, "Si": {"count": 3, "shortest_Å": 3.08, "mean_Å": 3.18}}, "charge_e": 0.69, "volume_Å³": 15.4, "moment_μB": 0.0, "cell's_moment_μB": 0.8, "atoms_near": "N 1.35 0.75 1.92; N 0.13 1.81 -1.87; N -1.80 -1.65 1.27; Hf -1.25 0.31 -2.54; N -2.42 1.29 -0.78; Hf 0.17 -2.13 1.99; N -2.16 -1.32 -1.60; Si 1.05 -1.03 -2.71; Hf -0.97 2.97 -0.51; Si 1.38 2.52 1.36; Si 2.78 -0.18 1.72; N 0.32 -3.26 0.12; N 3.45 -0.17 0.12; Hf -1.71 -3.01 -0.47; Hf 2.98 0.46 -1.78; Hf -3.46 -0.53 0.10"}, "moving_most_across_the_top": "Hf, 3.5 Å from the guest", "at_the_end": {"neighbours": {"Hf": {"count": 9, "shortest_Å": 2.72, "mean_Å": 3.48}, "N": {"count": 4, "shortest_Å": 2.31, "mean_Å": 2.6}, "Si": {"count": 3, "shortest_Å": 2.88, "mean_Å": 3.04}}, "charge_e": 0.66, "volume_Å³": 15.0, "moment_μB": 0.0, "cell's_moment_μB": 0.1}, "jump_Å": 3.07, "neighbours_left_behind": 11, "other_atoms_that_moved_over_1_Å": ["Hf 2.6"], "band": [[0.0, 0.0], [0.1, 0.18], [0.4, 0.03], [0.8, 0.08], [0.9, 0.69], [1.0, 0.0], [1.1, 0.03], [1.2, 0.02], [1.7, 0.1], [2.3, 0.43], [3.1, 0.38]], "band's_warnings": ["neb_end_point"], "other_bands'_tops_eV": ["2.62 (unfinished)", "4.56 (unfinished)"], "moved_with_spin": false, "rise_in_the_cell's_pressure_from_start_to_top_GPa": -1.04}, "notes_on_the_results": {"doubts": ["The motion across the top is chiefly that of other atoms, so the barrier of the hopping atom's own step may differ."]}}], "run_times": ["a search for paths on the learned potential PET-MAD-S 1.6 (113 atoms): 2,802 s on 16 vCPUs (Intel Xeon).", "r²SCAN relaxations and elastic bands in our DFT code, for a guest in a void, 12 runs (113 atoms): 26 to 91 s each on one H100.", "searches for saddles and their ends with a learned potential, and not DFT, 6 runs (113 atoms): 16 to 81 s each on one shared H100.", "searches for lower electronic states, and single points in r²SCAN, PBEsol and RPBE, in our DFT code, 9 runs (112 to 113 atoms): 42 to 244 s each on one H100.", "r²SCAN relaxation of an element's crystal in our DFT code (1 atoms): 8 s on 8 vCPUs (AMD EPYC).", "PBEsol relaxation of an element's crystal in our DFT code (1 atoms): 7 s on 8 vCPUs (AMD EPYC).", "RPBE relaxation of an element's crystal in our DFT code (1 atoms): 8 s on 8 vCPUs (AMD EPYC)."]}